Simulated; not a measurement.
{"material": "amorphous SiO₂/largely crystalline HfO₂ with an oxide layer of 75% Sc and 25% Zr", "family": "dipole layers between amorphous silica and largely crystalline hafnia", "design": {"dopant": "Sc", "codopant": "Zr", "share": 25}, "added_cations_1e14_per_cm2": {"Sc": 5.44, "Zr": 1.81}, "method": "Learned potentials made this structure. NEP89 quenched the two films, and PET-MAD relaxed them, and then, with every mass set to 25 u, melted the middle of the stack at 5000 K, held it at 3200 K for 4.5 ps, cooled it to 1400 K in 9 ps and then to 100 K, and relaxed it. r²SCAN at 500 eV (PAW, Γ point, dipole correction) then relaxed it for up to 12 steps, towards 0.12 eV/Å. Atoms tagged 0 stayed where the potentials put them, and those tagged 2 moved as one body. The undoped stacks' and crystalline oxides' values were calculated beforehand in the DFT code, with the same PAW files. A threshold shift is the vacuum step of a blank, which is the same stack with a layer of HfO₂, less this stack's.", "check_against_measurements": "This method missed its check: for six elements, differences between mean shifts were 0.32 V off, where 0.25 was allowed and predicting no change gives 0.44. That supports a large change's direction, and not its size. The other quantities are unchecked. Measured with Sc alone, in other stacks: −0.05 V for a whole film of its oxide, with fixed charge taken out (Adachi et al., ECS Transactions 11(4), 157, 2007). No measured shift was compared for Zr.", "limits": "There is no silicon channel, gate metal or fixed charge, and the layer was put at the interface by hand. The potentials have no explicit long-range electrostatics. PET-MAD's energies favour large dipoles more than r²SCAN's do, so it probably exaggerates differences between layers. The slab's free faces can set its gap. The melt's height is fixed by an assumed volume for each oxide, which the added thickness mostly repeats.", "note": "This is one small glass. Its step scatters from glass to glass by 0.6 to 1.2 V, depending on the layer, so only the mean of many is a prediction. A state's shares are as the DFT code divides it among the atoms, and another division would give other shares.", "zero_of_the_shifts": "The blank only adds HfO₂ to HfO₂, which should shift nothing, yet its vacuum step lies 0.26 ± 0.05 V from that of the stack with no layer, for an unknown cause. So the zero of these shifts is unsure by about that much, and those from the blank were mostly more negative than the measured ones. This layer's mean shift is negative from the blank and positive from the stack with no layer, so the calculation doesn't show which way it moves a threshold.", "threshold_shift_of_all_cells_V": {"mean": -0.124, "standard_error": 0.065, "cells": 127, "mean_from_the_stack_with_no_layer": 0.14}, "r2SCAN": {"vacuum_step_hafnia_less_silica_eV": -1.652, "slab_gap_eV": 4.107, "highest_filled_state_shares": {"O": 0.94, "Si": 0.02, "Hf": 0.01, "Sc": 0.02, "Zr": 0.0}, "lowest_empty_state_shares": {"O": 0.39, "Si": 0.0, "Hf": 0.58, "Sc": 0.01, "Zr": 0.01}, "threshold_shift_V": 0.23, "largest_force_left_eV_per_angstrom": 0.11, "dopants": {"Sc": {"effective_coordination_number": 4.67, "oxygen_bond_angstrom": 2.063, "share_of_its_oxygens_on_Si": 0.5, "share_of_its_oxygens_on_Hf": 0.54}, "Zr": {"effective_coordination_number": 5.28, "oxygen_bond_angstrom": 2.079, "share_of_its_oxygens_on_Si": 0.25, "share_of_its_oxygens_on_Hf": 0.67}}, "Si_O_Si_bridges": 40, "oxygens_on_one_Si": 16, "O_O_bonds": 0}, "structure_from_the_learned_potentials": {"cell_angstrom": [10.5, 10.5, 29.0], "elements": "O O Si O O O O O O Si Si O Si Si Si O O O Si O O O Si O O O Si Si O O Si O O O Si O Si O O Si O O O O O Si O Si O Si Si O O Si Si Si O O O O O Si O O O O Si Si O O O O Hf Hf O Hf O O Hf O Hf O O Hf Hf O Hf O Hf O O O O O O Hf O O O O O Hf O Hf O O Hf Hf O O Hf O O O O O O O O O Hf O O O O Hf O O Hf Hf Hf O O Hf O Hf Hf O O O O O Hf O O Sc Zr O O Sc Sc O Zr Sc O Sc O O O O O Sc O O O", "tags": "100001000111110101000100000111101001000111011101100111001001000100101010111212121111222121222211111122111121212122212122121122121111222222221122111111111111111111111", "positions_angstrom": [[5.552, 3.972, 10.281], [2.27, 1.735, 8.456], [4.449, 5.534, 6.258], [8.019, 7.15, 5.265], [8.524, 3.012, 6.49], [9.7, 5.798, 10.156], [5.318, 6.712, 5.517], [0.569, 9.319, 8.706], [6.514, 10.289, 7.756], [1.953, 2.481, 9.875], [3.377, 0.184, 10.263], [5.77, 8.557, 9.769], [8.015, 2.273, 14.144], [0.856, 9.111, 16.355], [6.81, 8.898, 8.573], [8.537, 0.865, 18.072], [5.598, 1.404, 5.893], [8.32, 9.054, 9.191], [6.651, 0.181, 6.158], [6.735, 7.722, 7.463], [9.37, 0.597, 7.909], [3.604, 3.075, 19.459], [8.494, 4.187, 7.602], [1.124, 5.967, 8.381], [9.398, 8.479, 6.956], [2.342, 7.92, 7.234], [1.857, 1.486, 6.868], [0.102, 4.809, 9.262], [4.618, 1.28, 10.361], [2.397, 7.017, 13.573], [9.157, 5.992, 11.712], [7.057, 4.287, 8.303], [1.304, 4.556, 14.612], [2.818, 5.676, 6.164], [5.484, 4.293, 8.648], [4.389, 3.065, 12.482], [4.62, 2.615, 6.39], [8.17, 0.663, 5.721], [8.886, 5.684, 7.186], [5.114, 8.567, 11.248], [2.065, 1.087, 10.776], [6.217, 9.133, 12.289], [1.88, 10.378, 6.636], [3.791, 9.527, 11.318], [9.152, 3.575, 14.495], [3.971, 6.899, 13.336], [4.791, 5.529, 7.853], [0.05, 4.031, 13.697], [4.549, 5.476, 13.851], [1.972, 9.331, 7.869], [1.638, 6.504, 6.914], [7.63, 5.56, 11.973], [8.94, 1.031, 13.652], [4.508, 2.835, 10.886], [9.27, 1.555, 6.586], [6.573, 7.714, 5.843], [4.561, 7.129, 11.804], [0.367, 1.914, 6.309], [4.869, 4.063, 5.658], [5.499, 10.451, 14.564], [4.868, 2.918, 7.992], [9.285, 6.987, 6.304], [3.149, 9.836, 8.861], [4.665, 8.184, 14.189], [9.59, 3.572, 8.63], [6.321, 9.27, 5.371], [6.086, 9.1, 13.911], [9.541, 9.507, 8.212], [3.191, 3.434, 10.2], [3.066, 2.214, 6.071], [0.819, 2.684, 13.149], [0.346, 6.641, 5.913], [5.22, 4.201, 19.61], [8.221, 5.156, 15.958], [6.968, 3.166, 19.529], [3.271, 0.659, 22.197], [5.374, 0.929, 18.068], [8.521, 9.751, 21.719], [5.162, 9.984, 19.424], [6.77, 7.346, 23.732], [8.6, 4.412, 19.478], [0.32, 7.632, 16.754], [1.453, 5.477, 18.151], [7.023, 2.117, 17.506], [10.271, 5.906, 22.209], [3.267, 4.532, 23.682], [8.524, 3.242, 23.305], [3.297, 6.177, 16.344], [5.022, 8.494, 23.303], [7.146, 8.841, 18.809], [1.522, 7.023, 21.916], [5.02, 1.777, 21.912], [5.021, 7.025, 21.914], [3.269, 9.783, 23.665], [6.698, 4.531, 14.864], [8.536, 10.06, 19.597], [10.214, 3.217, 19.415], [3.248, 0.107, 19.924], [6.784, 0.433, 20.194], [9.974, 8.596, 19.582], [10.269, 7.345, 23.731], [3.271, 5.906, 22.209], [1.881, 7.966, 19.043], [3.258, 6.675, 18.312], [4.716, 8.162, 18.604], [10.255, 5.645, 20.156], [6.77, 5.909, 22.206], [3.672, 2.21, 17.437], [10.275, 2.092, 23.725], [0.192, 1.76, 15.892], [8.521, 8.496, 23.304], [6.667, 6.39, 16.489], [8.526, 4.501, 21.726], [1.525, 1.776, 21.907], [1.516, 9.748, 21.718], [5.407, 3.419, 17.441], [6.773, 9.788, 23.675], [3.647, 3.225, 15.651], [5.026, 9.749, 21.719], [10.276, 4.535, 23.683], [1.399, 9.801, 19.59], [3.271, 2.089, 23.732], [6.82, 5.764, 20.032], [9.558, 6.27, 15.016], [5.016, 4.499, 21.726], [5.02, 3.242, 23.307], [8.646, 6.148, 18.131], [6.771, 4.535, 23.677], [3.588, 10.096, 14.992], [6.594, 6.987, 18.366], [10.499, 6.942, 18.649], [10.373, 0.583, 20.037], [8.52, 7.025, 21.914], [10.273, 0.657, 22.199], [6.771, 2.095, 23.728], [1.521, 8.492, 23.303], [6.771, 0.66, 22.2], [3.273, 7.343, 23.735], [10.27, 9.786, 23.674], [8.522, 1.776, 21.912], [2.487, 0.888, 13.995], [3.256, 5.592, 20.071], [1.524, 3.241, 23.305], [1.521, 4.497, 21.724], [9.421, 7.49, 12.265], [1.615, 6.43, 15.283], [1.636, 4.016, 19.546], [1.745, 2.551, 18.043], [2.32, 8.7, 15.798], [2.846, 3.016, 13.876], [6.245, 4.463, 12.84], [3.32, 0.461, 16.658], [0.323, 0.953, 14.223], [10.405, 1.773, 17.839], [7.398, 8.516, 14.565], [4.978, 4.976, 15.94], [0.772, 10.166, 17.598], [7.102, 2.729, 12.934], [7.346, 1.942, 15.587], [0.013, 9.482, 14.984], [5.008, 5.644, 18.218], [9.195, 8.005, 14.098], [8.462, 3.688, 17.429], [10.188, 4.981, 12.486], [0.864, 3.636, 10.104]]}, "structure_after_r2SCAN": {"cell_angstrom": [10.5, 10.5, 29.0], "elements": "O O Si O O O O O O Si Si O Si Si Si O O O Si O O O Si O O O Si Si O O Si O O O Si O Si O O Si O O O O O Si O Si O Si Si O O Si Si Si O O O O O Si O O O O Si Si O O O O Hf Hf O Hf O O Hf O Hf O O Hf Hf O Hf O Hf O O O O O O Hf O O O O O Hf O Hf O O Hf Hf O O Hf O O O O O O O O O Hf O O O O Hf O O Hf Hf Hf O O Hf O Hf Hf O O O O O Hf O O Sc Zr O O Sc Sc O Zr Sc O Sc O O O O O Sc O O O", "tags": "100001000111110101000100000111101001000111011101100111001001000100101010111212121111222121222211111122111121212122212122121122121111222222221122111111111111111111111", "positions_angstrom": [[5.583, 3.958, 10.256], [2.27, 1.735, 8.456], [4.449, 5.534, 6.258], [8.019, 7.15, 5.265], [8.524, 3.012, 6.49], [9.842, 5.744, 10.183], [5.318, 6.712, 5.517], [0.569, 9.319, 8.706], [6.514, 10.289, 7.756], [2.027, 2.4, 9.926], [3.46, 0.108, 10.278], [5.744, 8.534, 9.705], [8.616, 2.156, 14.076], [1.486, 9.049, 16.296], [6.81, 8.898, 8.573], [9.327, 0.779, 18.019], [5.598, 1.404, 5.893], [8.319, 9.053, 9.192], [6.651, 0.181, 6.158], [6.735, 7.722, 7.463], [9.37, 0.597, 7.909], [4.373, 2.991, 19.427], [8.494, 4.187, 7.602], [1.124, 5.967, 8.381], [9.398, 8.479, 6.956], [2.342, 7.92, 7.234], [1.857, 1.486, 6.868], [0.167, 4.761, 9.228], [4.698, 1.217, 10.349], [2.907, 6.871, 13.652], [9.587, 5.933, 11.788], [7.057, 4.287, 8.303], [1.858, 4.451, 14.601], [2.818, 5.676, 6.164], [5.484, 4.293, 8.648], [4.844, 2.96, 12.519], [4.62, 2.615, 6.39], [8.17, 0.663, 5.721], [8.886, 5.684, 7.186], [5.268, 8.539, 11.234], [2.128, 0.969, 10.777], [6.492, 9.104, 12.13], [1.88, 10.378, 6.636], [3.923, 9.471, 11.347], [9.737, 3.479, 14.413], [4.472, 6.802, 13.368], [4.791, 5.529, 7.853], [0.631, 3.964, 13.624], [5.134, 5.41, 13.864], [1.972, 9.331, 7.869], [1.638, 6.504, 6.914], [8.088, 5.512, 12.185], [9.552, 0.944, 13.542], [4.664, 2.762, 10.928], [9.27, 1.555, 6.586], [6.573, 7.714, 5.843], [4.858, 7.069, 11.791], [0.367, 1.914, 6.309], [4.869, 4.063, 5.658], [6.082, 10.397, 14.441], [4.868, 2.918, 7.992], [9.285, 6.987, 6.304], [3.149, 9.836, 8.861], [5.202, 8.112, 14.15], [9.59, 3.572, 8.63], [6.321, 9.27, 5.371], [6.592, 9.036, 13.751], [9.541, 9.507, 8.212], [3.231, 3.31, 10.473], [3.066, 2.214, 6.071], [1.408, 2.633, 13.065], [0.346, 6.641, 5.913], [6.004, 4.108, 19.534], [8.892, 5.016, 15.873], [7.751, 3.071, 19.482], [4.11, 0.536, 22.134], [6.158, 0.808, 18.027], [9.36, 9.628, 21.655], [5.993, 9.87, 19.379], [7.608, 7.222, 23.668], [9.385, 4.303, 19.413], [0.947, 7.577, 16.726], [2.232, 5.403, 18.075], [7.786, 1.999, 17.472], [11.109, 5.783, 22.145], [4.106, 4.409, 23.618], [9.363, 3.119, 23.241], [4.007, 6.153, 16.313], [5.861, 8.37, 23.239], [7.974, 8.739, 18.741], [2.361, 6.9, 21.852], [5.858, 1.654, 21.848], [5.86, 6.902, 21.85], [4.108, 9.66, 23.602], [7.292, 4.381, 14.872], [9.361, 9.962, 19.532], [10.988, 3.116, 19.323], [4.076, 0.008, 19.867], [7.617, 0.326, 20.13], [10.807, 8.499, 19.58], [11.108, 7.222, 23.668], [4.11, 5.783, 22.145], [2.672, 7.907, 18.925], [4.058, 6.61, 18.271], [5.539, 8.054, 18.574], [11.097, 5.512, 20.096], [7.609, 5.786, 22.142], [4.435, 2.095, 17.429], [11.114, 1.969, 23.661], [0.879, 1.71, 15.775], [9.36, 8.373, 23.24], [7.451, 6.338, 16.422], [9.365, 4.378, 21.662], [2.364, 1.653, 21.843], [2.355, 9.625, 21.654], [6.162, 3.302, 17.424], [7.612, 9.665, 23.611], [4.307, 3.172, 15.692], [5.865, 9.626, 21.656], [11.114, 4.412, 23.619], [2.214, 9.731, 19.518], [4.11, 1.966, 23.668], [7.605, 5.662, 19.971], [10.2, 6.183, 14.98], [5.855, 4.376, 21.662], [5.859, 3.119, 23.243], [9.434, 6.037, 18.111], [7.61, 4.412, 23.613], [4.202, 10.039, 14.956], [7.397, 6.892, 18.301], [11.276, 6.856, 18.62], [11.19, 0.492, 19.988], [9.358, 6.902, 21.85], [11.112, 0.534, 22.135], [7.61, 1.972, 23.664], [2.36, 8.369, 23.239], [7.61, 0.536, 22.136], [4.112, 7.22, 23.671], [11.109, 9.663, 23.61], [9.361, 1.653, 21.848], [3.086, 0.842, 13.992], [4.067, 5.503, 20.007], [2.362, 3.118, 23.241], [2.36, 4.374, 21.66], [9.956, 7.423, 12.288], [2.21, 6.299, 15.372], [2.401, 3.936, 19.482], [2.513, 2.441, 18.005], [2.931, 8.643, 15.714], [3.386, 2.95, 13.957], [6.724, 4.306, 12.88], [4.063, 0.345, 16.662], [0.932, 0.867, 14.108], [11.17, 1.694, 17.736], [7.926, 8.432, 14.33], [5.652, 4.89, 15.946], [1.468, 10.1, 17.545], [7.635, 2.598, 12.916], [8.03, 1.802, 15.548], [0.59, 9.434, 14.971], [5.799, 5.548, 18.122], [9.773, 7.947, 14.106], [9.194, 3.594, 17.364], [10.716, 4.926, 12.437], [0.958, 3.582, 10.008]]}, "run_times": ["melt and quench of 2 cells with the learned potential PET-MAD, 64 runs (165 atoms): 1,986 to 4,777 s each on 4 vCPUs (AMD EPYC, Intel Xeon).", "r²SCAN relaxation, 128 runs (165 atoms): 116 to 967 s each on 16 vCPUs (AMD EPYC, Intel Xeon).", "HSE06 single point, 4 runs (165 atoms): 430 to 681 s each on 16 vCPUs (AMD EPYC)."]}